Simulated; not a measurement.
{"formula": "ScNb2Mn3", "space_group": "P4/mmm", "property": "relaxed structure and formation energy", "method": {"name": "r²SCAN", "program": "dft", "known_error": "On magnetic metals in our tests, it missed measured formation enthalpies by 0.08 eV per atom and volumes by 2% on average. Its competing phases and elements may have used any of our builds. Put on one zero, their energies agreed within 0.13 meV per atom in nine of ten, but about one magnetic run in fifty ended in another state."}, "notes": ["A learned potential took the relaxation's first steps, and DFT finished it. No distortion of lower symmetry was looked for, except any that an order of spins or orbitals brings, so the crystal may be unstable against one.", "The hull is built from a list of measured and predicted phases of these elements, in the same method. Most of those were relaxed by a learned potential and then loosely by DFT, which in a few left the potential's cell as it was.", "In our tests the cohesive energies of 22 transition metals missed by 0.4 eV per atom on average, and a compound carries its elements' errors in proportion.", "The states at the Fermi level are averaged over about 0.1 eV.", "A label such as Mn1 counts that element's sites, in the structure's order.", "The formation energy is relative to hcp Sc (ferromagnetic in r²SCAN, unlike the real metal; the moments lower that metal by about 40 meV per Sc atom), bcc Nb and antiferromagnetic δ-Mn (lower in r²SCAN than its usual form).", "Our list of phases has no other structure of this formula, so none was compared.", "r²SCAN can give a metal moments that are too large, or that the real one lacks, and can choose the wrong order.", "r²SCAN's large moments on Mn made several metals' volumes over 5% too large in our tests."], "values": {"formation_energy_eV_per_atom": 0.045, "energy_above_hull_meV_per_atom": 124, "cohesive_energy_eV_per_atom": 4.38, "band_gap_eV": 0.0, "states_at_fermi_level_per_eV_per_atom": 0.73, "unenhanced_sommerfeld_coefficient_mJ_per_K2_per_mol_of_atoms": 1.71, "density_g_per_cm3": 6.36, "volume_Å3_per_atom": 17.22, "magnetic_order": "ferrimagnetic", "kind_of_order_is_decided_in_this_method": true, "net_moment_μB_per_formula_unit": 6.48, "dimensions_of_bonding": 3, "is_polar": false, "nearest_neighbours_Å": {"Nb–Mn": 2.64, "Sc–Mn": 3.04}, "neighbours": {"Sc": "8 Mn at 3.04 Å, 2 Nb at 3.23 Å and 4 Sc at 3.28 Å", "Nb": "8 Mn (4 at 2.64 and 4 at 2.80 Å), 5 Nb (1 at 3.16 and 4 at 3.28 Å) and 1 Sc at 3.23 Å", "Mn1": "8 Nb at 2.80 Å and 6 Mn (2 at 2.84 and 4 at 3.28 Å)", "Mn2": "4 Nb at 2.64 Å, 1 Mn at 2.84 Å and 4 Sc at 3.04 Å"}, "lowest_mixture_of_other_formulas": [{"formula": "ScMn2", "space_group": "Fd-3m", "share_of_atoms": 0.5, "formation_energy_eV_per_atom": -0.138, "structure_is_by_analogy": true}, {"formula": "NbMn2", "space_group": "Ama2", "share_of_atoms": 0.25, "formation_energy_eV_per_atom": -0.037}, {"formula": "Nb", "share_of_atoms": 0.25}], "energy_above_that_mixture_meV_per_atom": 124}, "structure": {"cell": {"a": 3.276, "c": 9.63}, "sites": [["Sc", "1a", 0, 0, 0], ["Nb", "2g", 0, 0, 0.3359], ["Mn", "1d", 0.5, 0.5, 0.5], ["Mn", "2h", 0.5, 0.5, 0.2047]], "relaxed_in": "r²SCAN", "before_relaxation": {"source": "a calculated one from the Alexandria database", "space_group": "P4/mmm", "cell": {"a": 3.095, "c": 9.376}, "sites": [["Sc", "1a", 0, 0, 0], ["Nb", "2g", 0, 0, 0.3334], ["Mn", "1d", 0.5, 0.5, 0.5], ["Mn", "2h", 0.5, 0.5, 0.1847]]}}, "run_times": {"relaxation_and_ground_state": ["The learned potential PET-OMat, first guess at the structure, which DFT may not use (6 atoms): 12 s on 4 vCPUs (AMD EPYC).", "r²SCAN single point, 10 runs (spin-polarised): from 20 s (6 atoms, 384 k-points, light settings) to 3.8 min (12 atoms, 192 k-points, light settings) on 4 vCPUs (Intel Xeon), summing to 12 min.", "r²SCAN relaxation, 6 runs (spin-polarised): from 8 s (6 atoms, 432 k-points, 6 steps) to 63 s (12 atoms, 216 k-points, 10 steps) on 16 vCPUs, summing to 3.0 min.", "r²SCAN relaxation (6 atoms, 392 k-points, 6 steps): 20 s on 4 vCPUs (Intel Xeon).", "r²SCAN single point, 26 runs: from 8 s (6 atoms, 384 k-points, light settings) to 70 s (12 atoms, 200 k-points, spin-polarised, light settings) on 4 vCPUs (Intel Xeon), summing to 16 min.", "r²SCAN single point, 4 runs (spin-polarised): from 21 s (12 atoms, 484 k-points) to 27 s (12 atoms, 512 k-points) on 16 vCPUs, summing to 1.7 min.", "r²SCAN single point with band energies (6 atoms, 864 k-points, bands at 205 k-points, spin-polarised): 16 s on 16 vCPUs (Intel Xeon).", "Together these used 3.2 vCPU-hours."]}}